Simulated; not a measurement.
{"formula": "C7H11N3O3", "space_group": "P-1", "property": "Bader charges", "method": {"name": "r²SCAN+rVV10, with Bader's analysis of the density", "program": "our DFT code", "known_error": "In our tests on over 100 crystals, our DFT code's and VASP's mean charges of an element differed by 0.01 e in the median, and by about 0.3 e at most, in perchlorates, where our DFT code's match a calculation with all the electrons."}, "notes": ["Sites are numbered by element in the order of the structure's list, and are given only where an element's atoms differ by 0.05 e or more.", "A Bader charge is not an oxidation state: in a salt it's usually smaller, and in an alloy it also counts how the atoms share the space.", "Our own script averages the atoms' charges, and gives any maximum of the density on a bond between two like atoms of a non-metal or metalloid to those atoms.", "The remaining notes are on the crystal's structure and ground state.", "In a crystal of molecules, the gap in r²SCAN+rVV10 was typically 35 to 45% narrower than by G₀W₀ in our tests."], "structure": {"cell": {"a": 6.432, "b": 7.66, "c": 9.589, "alpha": 105.45, "beta": 105.65, "gamma": 104.64}, "sites": [["C", "2i", 0.0636, 0.1972, 0.2388], ["C", "2i", 0.1009, 0.1829, 0.3801], ["C", "2i", 0.2224, 0.5399, 0.346], ["C", "2i", 0.2515, 0.3814, 0.6631], ["C", "2i", 0.264, 0.5322, 0.4919], ["C", "2i", 0.3491, 0.5876, 0.736], ["C", "2i", 0.4332, 0.6954, 0.9051], ["H", "2i", 0.012, 0.9285, 0.8667], ["H", "2i", 0.0549, 0.0467, 0.3976], ["H", "2i", 0.0678, 0.265, 0.8435], ["H", "2i", 0.0818, 0.3715, 0.1095], ["H", "2i", 0.1821, 0.8063, 0.1501], ["H", "2i", 0.2683, 0.676, 0.3277], ["H", "2i", 0.3522, 0.6087, 0.9625], ["H", "2i", 0.4159, 0.1271, 0.7262], ["H", "2i", 0.3803, 0.2661, 0.0412], ["H", "2i", 0.473, 0.9353, 0.6862], ["H", "2i", 0.3969, 0.8297, 0.9285], ["O", "2i", 0.0185, 0.7312, 0.086], ["O", "2i", 0.2125, 0.2479, 0.7177], ["O", "2i", 0.4583, 0.9227, 0.2745], ["N", "2i", 0.1221, 0.3742, 0.2227], ["N", "2i", 0.1996, 0.3508, 0.5079], ["N", "2i", 0.3548, 0.6739, 0.6314]], "relaxed_in": "r²SCAN+rVV10", "starting_structure": "a measured one from the Crystallography Open Database"}, "values": {"mean_charges_e": {"C": 0.6, "H": 0.34, "O": -1.29, "N": -1.34}, "charges_of_unlike_sites_e": {"C1": 0.45, "C2": 0.43, "C3": 0.55, "C4": 1.3, "C5": 0.92, "C6": 0.53, "C7": -0.01, "H1": 0.12, "H2": 0.17, "H3": 0.63, "H4": 0.56, "H5": 0.64, "H6": 0.18, "H7": 0.05, "H8": 0.62, "H9": 0.05, "H10": 0.63, "H11": 0.04, "N1": -1.36, "N2": -1.37, "N3": -1.27}, "mean_basin_volumes_Å3": {"C": 8.6, "H": 4.3, "O": 19.0, "N": 12.8}}, "ground_state": {"method": "r²SCAN+rVV10", "program": "our DFT code", "energy_above_hull_meV_per_atom": 167, "magnetic_order": "none"}, "run_times": {"this_property": ["Our DFT code, r²SCAN+rVV10 single point with Bader charges (48 atoms, 120 k-points): 35 s on 16 vCPUs (AMD EPYC)."]}}